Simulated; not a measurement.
{"formula": "Nb0.75Ta0.25Al3", "space_group": "I4/mmm", "property": "random alloy", "of": {"alloy": "Nb1-xTaxAl3", "x": 0.25}, "method": {"name": "r²SCAN on a special quasirandom cell of 64 atoms, at 0 K and without the entropy of mixing", "program": "The DFT code, and icet 4.0 for the arrangement", "known_error": "We have no test on such alloys, and in our tests on eight alloys of two metals, the mixing energy missed the measured or fitted one by 17 meV per atom on average, and by 48 in Cu–Au."}, "notes": ["Neither end member was found to have moments, and the cell was calculated without spin.", "The cell holds only 4 Ta atoms, so it is a rough stand-in for a random alloy.", "The distances are means over each shared site's 12 nearest atoms.", "The formation energy is relative to bcc Nb, bcc Ta and fcc Al.", "Our list of phases has no other structure of this formula, so none was compared."], "values": {"mixing_energy_meV_per_atom": -0.6, "interaction_parameter_eV_per_shared_site": -0.014, "formation_energy_eV_per_atom": -0.453, "density_g_per_cm3": 5.17, "volume_Å3_per_atom": 15.73, "volume_above_vegards_law_percent": 0.0, "mean_nearest_neighbour_distances_Å": {"Nb–Al": 2.82, "Ta–Al": 2.82}}, "structure": {"cell": {"a": 3.834, "c": 8.56}, "sites": [[{"Nb": 0.75, "Ta": 0.25}, "2a", 0, 0, 0], ["Al", "2b", 0, 0, 0.5], ["Al", "4d", 0, 0.5, 0.25]], "relaxed_in": "r²SCAN", "starting_structure": "one between the relaxed NbAl3 and TaAl3, both begun in the structure of NbAl3, which is a calculated one from the Materials Project"}, "ground_state": {"method": "r²SCAN", "program": "dft", "energy_above_hull_meV_per_atom": 0}, "notes_on_the_results": {"notes": ["The mixing energy takes the end members on the cell's own k-points, and would be −0.6 meV per atom with them on their usual meshes. In our tests on small cells of metals, the k-points left errors of up to 4 meV per atom in the mixing energy.", "The structure is the supercell's average, in NbAl3's symmetry, and the atoms lie up to 0.01 Å from its sites. A learned potential took the relaxation's first steps, and DFT finished it."]}, "run_times": {"this_property": ["r²SCAN single point, 8 runs (4 atoms): from 1 s (512 k-points, light settings) to 6 s (3,456 k-points) on 4 vCPUs, summing to 26 s.", "r²SCAN single point (64 atoms, 6×6×6 k-mesh): 8.4 min on 16 vCPUs (AMD EPYC).", "r²SCAN relaxation, 2 runs (4 atoms, 600 k-points, 4 steps): 4 to 6 s each on 4 vCPUs (AMD EPYC).", "r²SCAN relaxation, 3 runs (4 steps): from 6 s (4 atoms, 3,456 k-points) to 3.8 min (64 atoms, 48 k-points) on 16 vCPUs (AMD EPYC), summing to 4.2 min.", "r²SCAN single point with band energies, 6 runs (4 atoms, 800 k-points): from 2 s (bands at 20 k-points) to 4 s (bands at 278 k-points) on 4 vCPUs (AMD EPYC), summing to 16 s.", "r²SCAN single point with band energies, 2 runs (4 atoms, 800 k-points, bands at 969 k-points): 3 to 6 s each on 16 vCPUs (AMD EPYC).", "The learned potential PET-MAD, first guess at the structure, which DFT may not use (4 atoms): 9 s on 4 vCPUs (Intel Xeon).", "The learned potential PET-MAD, relaxations of the shaken end members, with the choice of their supercell, 2 runs: 24 s (64 atoms) and 31 s (120 atoms) on 4 vCPUs (Intel Xeon).", "HSE06 single point with band energies, 2 runs (4 atoms, 245 k-points, bands at 7 k-points): 21 to 24 s each on 16 vCPUs (AMD EPYC).", "icet and the learned potential PET-MAD, search for a special quasirandom structure, and its relaxation to start DFT from (64 atoms): 20 s on 4 vCPUs (Intel Xeon).", "Together these used 3.7 vCPU-hours.", "Its runs, timed or not, include those on its pure end members."]}}